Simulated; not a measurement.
{"film": "amorphous In–Ga–Zn oxide (In:Ga:Zn = 1:3:2)", "defect": "an added water molecule", "series": "Water molecules in amorphous In–Ga–Zn oxide (In:Ga:Zn = 1:3:2), from site to site", "method": "Plane-wave PAW DFT in our DFT code, at the one k-point (¼, ¼, ¼) and at the film's own fixed lattice. r²SCAN found the structures, with the middle of a smooth cutoff at 330 eV in the searches and then at 540 eV. HSE06, DD-PBE0 and HISS are single points at those structures, at 510 eV. DD-PBE0 has 1/ε∞ = 0.294 of exact exchange, by the film's calculated ε∞, and HISS is a double range-separated hybrid. An even number of electrons was relaxed without spin, and then tested for a lower magnetic state in r²SCAN, but not in the hybrids. \"HSE06, relaxed\" is no single point, but has each structure converged again in HSE06. At each charge DFT relaxed starting structures about the site. Where a first round of those gave a form of the wanted sort, with an even number of electrons, a learned potential proposed more. The lowest form of that sort was taken, which needn't be the lowest in the cell. Where hops were searched, it then settled, step by step, into any lower minimum that it reaches with its charge kept, either over less than 0.2 eV or, if that minimum is no hop away, by a way no higher than its lowest hop. The film wasn't annealed about it. Only the neutral molecule was searched, whole or split into two hydroxyls. For those, each H in turn was also tried on every O within 6 Å of the chosen one, so they needn't be neighbours. The first starts lay within about 3.5 Å of the chosen O, and were followed wherever they relaxed to. No dispersion correction was added, which would lower a molecule's energy in the film. Its turning and rattling are treated as harmonic vibrations, which is crude in a wide void. A formation energy counts from the free molecule at rest. The edges are from a 2×2×2 mesh through Γ. Electrons that spread over more than a quarter of the atoms are the band's, and give no value. Atoms' charges and spins, lengths and harmonic wavenumbers are r²SCAN's, the last with all but the defect's own atoms held. A free energy adds the ideal gases, those atoms' modes and an O₂'s spin states, less the chosen O's three modes for each O of the film that those atoms include or replace, and no other change in the film's vibrations or edges. To see whether the glass itself had relaxed, each of r²SCAN's forms was undone and relaxed, which can miss a gain. A form one hop away wasn't, and may include one. It's the end of a hop that was recorded, and others may end lower. In, Ga and Zn count as bonded to O, F or N within 2.65, 2.35 and 2.5 Å, and to Cl within 0.35 more. Two anions are bonded within 2.1 Å, or 2.3 with Cl. A metal's count of O leaves out an added O₂. Its bond to O is broken or made if it passes that length by 0.15 Å on both sides. Coordinates are in Å from the middle of the defect's anions, or from the O that has most of a lone hole, as are a form's distances to the chosen site and to other forms. The film's change leaves out any atom that is added or taken out, with its bonds.", "film's_making": "The film is modelled by 8 cubic, periodic and stoichiometric cells of 168 atoms, with no surface and no hydrogen of their own. A learned potential cooled each from a melt, at 10 K/ps from 1,900 to 700 K, at no pressure. r²SCAN relaxed the cells to zero pressure, though a cube keeps a shear stress of about 1 GPa, and aged them: it put a vacancy (neutral, and +2) or a proton at each O, or a hydride beside each metal atom, relaxed, undid that and relaxed again, and kept any form that was over 0.04 eV lower with no O–O or metal–metal bond. A wider search can still find lower ones. A sputtered or ALD film isn't made so, and its structure may differ.", "known_errors": "At 30 sites of ten such defects in three compositions, r²SCAN's search was repeated with up to twice the starts and other random shakes. Of their 55 forms, 51 kept their energy within 0.05 eV. The other four differed by 0.3 to 0.5 eV (20 to 35% of r²SCAN's mean gap), two each way, so a search can miss a lower form. In cells four times as large, relaxed again in r²SCAN at the lower cutoff and with no new search, 55 formation energies moved by 0.13 eV, and 39 levels by 0.12 (root mean squares; both about 9% of that gap). Those of charged added O, of two holes and of two trapped electrons moved by up to 0.5. At the same structures, 16 r²SCAN levels differed in VASP by 0.04 eV, and 47 formation energies by 0.08 (root mean squares; 3 and 6% of that gap).", "lab_check": "No energy or level of this defect in an amorphous film was compared with a measurement, so those and their trends with composition are unchecked. In crystals, the enthalpies of making Zn(OH)₂, GaOOH and In(OH)₃ from their metals' oxides and water vapour were compared with measured ones, at 298 K and with r²SCAN's harmonic modes. HSE06's were 20% off (0.14 eV for each H₂O; a root mean square), within our bar of 0.2 eV, DD-PBE0's 19%, HISS's 18% and r²SCAN's 6%. HSE06's changes between metals were off by 97% of the measured changes (0.2 eV), which misses our bar of 50%, mostly as it binds GaOOH's water too weakly. The other hybrids' were about as far off, and r²SCAN's by 25%.", "cell": {"atoms": "In12 Ga36 Zn24 O96", "side_Å": 12.78, "film's_density_g/cm³": 5.48}, "site": "cell 3, site 118, an O that was chosen beside its cell's widest void", "cell's_gap_eV": {"r²SCAN": 1.78, "HSE06": 2.94, "DD-PBE0": 4.08, "HISS": 3.87, "HSE06, relaxed": 3.0}, "charges": [{"charge": "0", "starting_structures": "180", "it_is": "two hydroxyls", "its_anions": [{"atom": "O", "its_metals_(and_how_many_O_each_has)": "Zn at 2.09 Å (5 O), In at 2.27 Å (6 O), In at 2.31 Å (6 O)", "Bader_charge_e": -1.25}, {"atom": "O", "its_metals_(and_how_many_O_each_has)": "Ga at 2.00 Å (5 O), Ga at 2.05 Å (6 O)", "Bader_charge_e": -1.27}], "hydrogen": [{"nearest_O_Å": 0.967, "next_O_Å": 2.46, "between_those_O_Å": 3.27, "nearest_O's_metals": "Ga at 2.00 Å (5 O), Ga at 2.05 Å (6 O)", "other_H_Å": 4.664, "Bader_charge_e": 0.57}, {"nearest_O_Å": 0.972, "next_O_Å": 2.21, "between_those_O_Å": 3.07, "nearest_O's_metals": "Zn at 2.09 Å (5 O), In at 2.27 Å (6 O), In at 2.31 Å (6 O)", "other_H_Å": 4.664, "Bader_charge_e": 0.58}], "from_the_chosen_site_Å": 3.41, "film's_change": {"furthest_move": "Zn by 0.65 Å", "move_over_0.5_Å": "1 Zn", "bonds_made": "3 Zn–O"}, "its_own_atoms'_wavenumbers_cm⁻¹": [3710, 3628, 1012, 885, 798, 441, 426, 379, 353, 310, 275, 247], "formation_energy_eV": {"r²SCAN": -0.89, "HSE06": -0.4, "DD-PBE0": -0.38, "HISS": -0.25, "HSE06, relaxed": -0.43}, "to_add_for_a_free_energy_eV": {"against": "0.01 bar of H₂O", "100 °C": 0.83}, "lowest_form_of_the_other_sort": {"it_is": "a whole molecule", "its_anions": [{"atom": "O", "its_metals_(and_how_many_O_each_has)": "Ga at 2.19 Å (5 O)", "Bader_charge_e": -1.28}], "hydrogen": [{"nearest_O_Å": 1.0, "next_O_Å": 1.72, "between_those_O_Å": 2.71, "nearest_O's_metals": "Ga at 2.19 Å (5 O)", "other_H_Å": 1.581, "Bader_charge_e": 0.62}, {"nearest_O_Å": 0.999, "next_O_Å": 1.65, "between_those_O_Å": 2.65, "nearest_O's_metals": "Ga at 2.19 Å (5 O)", "other_H_Å": 1.581, "Bader_charge_e": 0.62}], "from_the_chosen_site_Å": 2.96, "film's_change": {"furthest_move": "Zn by 0.62 Å", "move_over_0.5_Å": "1 Zn and 1 O", "bonds_broken": "2 Ga–O and 1 Zn–O", "bonds_made": "2 Zn–O"}, "its_own_atoms'_wavenumbers_cm⁻¹": [3052, 3013, 1700, 1022, 927, 750, 302, 256, 236], "formation_energy_eV": {"r²SCAN": -0.71, "HSE06": -0.33, "DD-PBE0": -0.34, "HISS": -0.34, "HSE06, relaxed": -0.34}, "to_add_for_a_free_energy_eV": {"against": "0.01 bar of H₂O", "100 °C": 0.85}}}], "two_hydroxyls_over_the_whole_molecule_eV": {"r²SCAN": -0.17, "HSE06": -0.07, "DD-PBE0": -0.04, "HISS": 0.09, "HSE06, relaxed": -0.09}, "note_on_the_runs": "A run of rough relaxations has up to four, with the time of all and the steps of the longest.", "run_times": ["rough r²SCAN relaxations of a search, in our DFT code, 48 runs (168 to 171 atoms): 267 to 2,314 s each on 4 vCPUs (AMD EPYC, Intel Xeon).", "relaxations with a learned potential, and not DFT (171 atoms): 8 s on one shared H100.", "r²SCAN relaxation and single point, in our DFT code, 4 runs (168 to 171 atoms): 169 to 264 s each on 8 vCPUs (AMD EPYC).", "single points in HSE06, DD-PBE0, HISS, with the search for lower states, in our DFT code, 2 runs (171 atoms): 52 to 54 s each on one H100.", "HSE06 relaxation and single point, in our DFT code, 2 runs (171 atoms): 24 to 37 s each on one H100.", "r²SCAN force constants by finite differences, in our DFT code, 3 runs (168 to 171 atoms): 512 to 1,415 s each on 8 vCPUs (Intel Xeon).", "the molecule H₂O in each method, with its modes, in our DFT code (3 atoms): 141 s on 8 vCPUs (AMD EPYC).", "rough r²SCAN relaxations of a search, in our DFT code (168 atoms): 55 s on 8 vCPUs (AMD EPYC).", "single points in HSE06, DD-PBE0, HISS, with the search for lower states, in our DFT code (168 atoms): 39 s on one H200.", "HSE06 relaxation and single point, in our DFT code (168 atoms): 19 s on one H200.", "single points in r²SCAN, HSE06, DD-PBE0, HISS, with the search for lower states, in our DFT code (168 atoms): 130 s on one H200.", "single points in HSE06, with the search for lower states, in our DFT code (168 atoms): 36 s on one H200."]}